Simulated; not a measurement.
{"formula": "CrMnIr2", "space_group": "P4/mmm", "property": "relaxed structure and formation energy", "method": {"name": "r²SCAN", "program": "dft", "known_error": "On magnetic metals in our tests, it missed measured formation enthalpies by 0.08 eV per atom and volumes by 2% on average. Its competing phases and elements may have used any of our builds. Put on one zero, their energies agreed within 0.13 meV per atom in nine of ten, but about one magnetic run in fifty ended in another state."}, "notes": ["A learned potential took the relaxation's first steps, and DFT finished it. No distortion of lower symmetry was looked for, except any that an order of spins or orbitals brings, so the crystal may be unstable against one.", "The values with spin–orbit coupling rest on a further run, with no atom moved and the spins started along c. All the others leave it out.", "The hull is built from a list of measured and predicted phases of these elements, in the same method. Most of those were relaxed by a learned potential and then loosely by DFT, which in a few left the potential's cell as it was.", "In our tests the cohesive energies of 22 transition metals missed by 0.4 eV per atom on average, and a compound carries its elements' errors in proportion.", "The states at the Fermi level are averaged over about 0.1 eV.", "The formation energy is relative to antiferromagnetic bcc Cr, antiferromagnetic δ-Mn (lower in r²SCAN than its usual form) and fcc Ir.", "Our list of phases has no other structure of this formula, so none was compared.", "r²SCAN puts the magnetic metals Cr, Fe and Co too low in energy beside many of their compounds, so one that has been made can seem unstable, most of all where that element is among its competing phases. In our tests, the formation energies of CoSb, Co₂P, Zr₂Co, HfCo₂, FeGe, FeSi and Cr₃Si lay about 0.1 to 0.2 eV per atom above measured ones, but those of Pt's alloys with Cr or Fe (CrPt₃, FePt, FePt₃ and Fe₃Pt) lay about as far below.", "r²SCAN can give a metal moments that are too large, or that the real one lacks, and can choose the wrong order."], "structure": {"cell": {"a": 3.84, "c": 3.678}, "sites": [["Cr", "1a", 0, 0, 0], ["Mn", "1c", 0.5, 0.5, 0], ["Ir", "2e", 0, 0.5, 0.5]], "relaxed_in": "r²SCAN", "before_relaxation": {"source": "a calculated one from the Alexandria database", "space_group": "P4/mmm", "cell": {"a": 3.821, "c": 3.685}, "sites": [["Cr", "1a", 0, 0, 0], ["Mn", "1c", 0.5, 0.5, 0], ["Ir", "2e", 0, 0.5, 0.5]]}}, "values": {"formation_energy_eV_per_atom": -0.371, "energy_above_hull_meV_per_atom": 0, "cohesive_energy_eV_per_atom": 5.61, "band_gap_eV": 0.0, "states_at_fermi_level_per_eV_per_atom": 0.76, "unenhanced_sommerfeld_coefficient_mJ_per_K2_per_mol_of_atoms": 1.78, "density_g_per_cm3": 15.05, "volume_Å3_per_atom": 13.56, "magnetic_order": "ferrimagnetic", "kind_of_order_is_decided_in_this_method": true, "net_moment_μB_per_formula_unit": 0.43, "formation_energy_with_spin_orbit_eV_per_atom": -0.372, "band_gap_with_spin_orbit_eV": 0.0, "states_at_fermi_level_with_spin_orbit_per_eV_per_atom": 0.76, "dimensions_of_bonding": 3, "is_polar": false, "nearest_neighbours_Å": {"Cr–Ir": 2.66, "Mn–Ir": 2.66}, "neighbours": {"Cr": "8 Ir at 2.66 Å and 4 Mn at 2.72 Å [cuboctahedron]", "Mn": "8 Ir at 2.66 Å and 4 Cr at 2.72 Å [cuboctahedron]", "Ir": "4 Cr at 2.66 Å, 4 Mn at 2.66 Å and 4 Ir at 2.72 Å [cuboctahedron]"}, "shortest_distances_of_other_pairs_Å": {"Cr–Cr": 3.68, "Mn–Mn": 3.68}, "lowest_mixture_of_other_formulas": [{"formula": "CrIr", "space_group": "Pmma", "share_of_atoms": 0.5, "formation_energy_eV_per_atom": -0.249, "structure_is_by_analogy": true}, {"formula": "MnIr", "space_group": "P4/mmm", "share_of_atoms": 0.5, "formation_energy_eV_per_atom": -0.471, "structure_is_by_analogy": true}], "energy_above_that_mixture_meV_per_atom": -11}, "notes_on_the_results": {"notes": ["The relaxed crystal is itself among the listed phases, one from Alexandria."]}, "run_times": {"relaxation_and_ground_state": ["The learned potential PET-OMat, first guess at the structure, which DFT may not use (4 atoms): 9 s on 4 vCPUs (Intel Xeon).", "r²SCAN single point, 30 runs (spin-polarised): from 6 s (4 atoms, 784 k-points, light settings) to 30 s (16 atoms, 200 k-points, light settings) on 4 vCPUs (AMD EPYC), summing to 7.0 min.", "r²SCAN single point, 4 runs (spin-polarised): from 15 s (8 atoms, 780 k-points) to 33 s (16 atoms, 972 k-points) on 16 vCPUs (AMD EPYC), summing to 95 s.", "r²SCAN relaxation, 5 runs (4 atoms, spin-polarised): from 13 s (648 k-points, 4 steps) to 30 s (686 k-points, 12 steps) on 4 vCPUs (AMD EPYC), summing to 98 s.", "r²SCAN relaxation, 12 runs (spin-polarised): from 9 s (8 atoms, 7×7×7 k-mesh, 2 steps) to 25 s (8 atoms, 324 k-points, 11 steps) on 16 vCPUs (AMD EPYC), summing to 3.6 min.", "r²SCAN single point with band energies (4 atoms, 3,744 k-points, bands at 354 k-points, spin-polarised): 10 s on 16 vCPUs (AMD EPYC).", "r²SCAN single point with density of states (4 atoms, 2,662 k-points, spin-polarised): 27 s on 4 vCPUs (AMD EPYC).", "r²SCAN+SOC single point with density of states (4 atoms, 2,662 k-points): 25 s on 16 vCPUs (AMD EPYC).", "Together these used 2.1 vCPU-hours."]}}